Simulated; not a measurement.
{"formula": "KOsCl6", "space_group": "R-3", "property": "Mössbauer parameters", "of": {"nucleus": "189Os"}, "method": {"name": "r²SCAN+rVV10", "program": "dft", "known_error": "These runs use the DFT code's usual PAW data, as the ground state did."}, "notes": ["The parameters are for atoms at rest. Velocities are for the γ ray of 36.2 keV. The coupling is eQVzz, for the ground level's tabulated quadrupole moment Q of +860 mb (Stone, IAEA, INDC(NDS)-0833, 2021).", "The hyperfine field rests on the calculated magnetic order, leaves out its orbital and dipolar parts, which can be as large, and isn't given as a value. It has hardly been tested at this nucleus, and may be several times off.", "The isomer shift is against a source of ¹⁸⁹Ir, from the density at the nucleus by a straight line that is fitted to the measured shifts of 5 sites. So few sites, none of them in an alloy, make the known error itself unsure, and three of them are complex ions, which we calculated in salts of our own choice. We haven't compared this nucleus's calculated couplings with measured ones.", "Spin–orbit coupling is left out, which can move the gradients at and beside Os. In our tests it moved some heavy elements' by next to nothing, and Bi's in Bi₂Se₃ by over half.", "The gradients are those of the magnetic state, whose order, uneven filling of the orbitals or slight distortion can give a site a gradient or an asymmetry that the structure's symmetry forbids.", "The gradient at Os depends on how its open d shell is filled, which spin–orbit coupling, left out here, can change. In our tests on four salts of Fe with nearly degenerate d orbitals, the splittings were mostly 1.6 to 3 times too large.", "The remaining notes are on the crystal's structure and ground state.", "Without a U, the gap in r²SCAN+rVV10 of a compound with moments on an open d shell can be several times too narrow.", "With spin–orbit coupling a gap in r²SCAN+rVV10 is usually too narrow, so it needn't be nearer the real one than the gap without.", "The magnetic orders were compared without spin–orbit coupling, which is strong on Os, and can change which is lowest.", "r²SCAN+rVV10 can choose the wrong magnetic order, or give one to a crystal that really has none."], "caution": "The crystal's structure or ground state is in some doubt; see the notes after the results.", "structure": {"cell": {"a": 9.184, "c": 8.189}, "sites": [["K", "3a", 0, 0, 0], ["Os", "3b", 0, 0, 0.5], ["Cl", "18f", 0.0539, 0.2253, 0.6643]], "relaxed_in": "r²SCAN+rVV10", "starting_structure": "a calculated one, made by putting other elements into a structure from the Materials Project or the Crystallography Open Database and relaxing it with the learned potential PET-OMat"}, "values": {"sites": {"Os": {"isomer_shift_mm_per_s": 0.14, "quadrupole_coupling_mm_per_s": 0.89, "Vzz_1e21_V_per_m2": 1.26, "asymmetry": 0, "Vzz_axis": "along c", "contact_hyperfine_field_T": null}}}, "ground_state": {"method": "r²SCAN+rVV10", "program": "dft", "energy_above_hull_meV_per_atom": 10, "magnetic_order": "antiferromagnetic"}, "notes_on_the_results": {"notes": ["At Os the calculation gives a contact hyperfine field of size 70.6 T.", "By Löwdin's projections in the DFT code, Os's d orbitals hold 6.15 electrons, and dxy + dx²−y² − (dxz + dyz)/2 − dz² is +0.02, with z along the axis of Vzz. These counts move charge from anions to cations, so they compare only between sites with like neighbours, and to about 0.03 electron. A positive imbalance makes Vzz more positive, but uneven p orbitals, which aren't counted, often outweigh it.", "The remaining notes are on the crystal's structure and ground state.", "The crystal's strongest bonds, judged by their lengths, formed chains before its relaxation, and now form a three-dimensional network.", "The crystal lies 10 meV per atom above another structure of this formula, one from our own calculations in space group C2/c."]}, "run_times": {"this_property": ["r²SCAN+rVV10 single point with electric field gradients (16 atoms, 5×5×5 k-mesh, spin-polarised): 24 s on 4 vCPUs (Intel Xeon).", "r²SCAN+rVV10 single point (16 atoms, 5×5×5 k-mesh, spin-polarised): 15 s on 16 vCPUs (AMD EPYC).", "Together these used 5.6 vCPU-minutes."]}}